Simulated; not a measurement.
{"formula": "TiAgAl2", "space_group": "P4/mmm", "property": "Bader charges", "method": {"name": "r²SCAN, with Bader's analysis of the density", "program": "our DFT code", "known_error": "In our tests on over 100 crystals, our DFT code's and VASP's mean charges of an element differed by 0.01 e in the median, and by about 0.3 e at most, in perchlorates, where our DFT code's match a calculation with all the electrons."}, "notes": ["A Bader charge is not an oxidation state: in a salt it's usually smaller, and in an alloy it also counts how the atoms share the space.", "Our own script averages the atoms' charges, and gives any maximum of the density on a bond between two like atoms of a non-metal or metalloid to those atoms.", "Electrons between the atoms, as in an electride, count as an atom's unless the density has a maximum there."], "values": {"mean_charges_e": {"Ti": 1.07, "Ag": -1.44, "Al": 0.18}, "mean_basin_volumes_Å3": {"Ti": 11.8, "Ag": 22.4, "Al": 14.8}}, "structure": {"cell": {"a": 4.086, "c": 3.821}, "sites": [["Ti", "1a", 0, 0, 0], ["Ag", "1c", 0.5, 0.5, 0], ["Al", "2e", 0, 0.5, 0.5]], "relaxed_in": "r²SCAN", "starting_structure": "a calculated one from the Alexandria database"}, "ground_state": {"method": "r²SCAN", "program": "our DFT code", "energy_above_hull_meV_per_atom": 53, "magnetic_order": "none"}, "run_times": {"this_property": ["Our DFT code, r²SCAN single point with Bader charges (4 atoms, 3,072 k-points): 16 s on 4 vCPUs (AMD EPYC)."]}}